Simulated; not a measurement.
{"property": "core-level binding energies and their shifts (XPS)", "surface": "hydroxylated α-Al₂O₃(0001), with 5.1 terminal OH and 5.1 bridging OH per nm²", "species": "HBr (hydrogen bromide), after a reaction on the surface. It is split into Br (bonded to the surface's Al) and H (bonded to the surface's O). Within the adsorbate 1 Br–H bond opened.", "structure_from": "r²SCAN+rVV10 in our DFT code relaxed it, after a search with a learned potential. That search was for the whole adsorbate and met this product on the way, so other products may lie lower, and the barrier to it wasn't calculated. In that functional it lies at -1.22 eV from the clean slab and the free adsorbate.", "series": ["Core levels of the products of the adsorption of the hydrogen halides on hydroxylated α-Al₂O₃(0001), with 5.1 terminal OH and 5.1 bridging OH per nm², changing the halogen", "Core levels of the products of the adsorption of HBr on α-Al₂O₃(0001), changing how the surface is ended"], "slab": "The slab was cut from the bulk crystal, with 4 Al–O₃–Al layers, of which the lowest is held. Water was split on it, at places that were sought with the learned potential PET-MAD and ranked in r²SCAN+rVV10. Its back has the same ending, which is held too. Here its cell has 29 H, 98 O, 56 Al and Br in all, on 1.37 nm², which makes 0.73 of the added species per nm².", "definition": "A binding energy is the energy that takes one electron out of that atom's core shell, with the other electrons relaxed and the nuclei held, as in the main line of an X-ray photoelectron spectrum (XPS). It counts from the clean face's vacuum level, with the substrate's own lines held where they are on the clean face, as spectra are aligned in practice. A measured spectrum counts from the sample's Fermi level, and so lies several eV lower, so it's the distances between the lines here, the substrate's included, that compare with one. A shift is this line less the other, so that a positive one is a higher binding energy. Its initial-state part is the change in the depth of the shell's Kohn–Sham level without a hole, and its final-state part is the rest, which is negative where the hole is better screened. Satellites, multiplets and vibrations are left out.", "method": "Plane-wave PAW DFT in VASP 6.6.1, in r²SCAN, HSE06 and PBEsol, all on that one structure, with a cutoff of 450 eV, real-space projectors, Gaussian smearing of 0.05 eV, the Γ point, and the Coulomb kernel cut off across the vacuum. The PAW files are H, O, Al_GW and Br_GW. Each energy is the difference of two self-consistent total energies, with and without the hole (ΔSCF). The hole is spherical and has no spin, and the rest of the core is frozen. The runs have no spin. The electron leaves the slab. Our own classical correction turns the thin slab, with a hole in every cell, into a thick solid with one hole. It treats the hole as a charge in a layered dielectric (after Komsa and Pasquarello, Phys. Rev. Lett. 110, 095505, 2013), whose permittivity is the slab's own answer to a field in r²SCAN. With a hole the bands' fillings are held, with few or no empty bands, so VASP's warnings of too few bands and of their order are expected. The energy is minimised until a step gains under 3 meV, or for at most 16 steps (twice, if those still gain over 30), in PBEsol from the ground state's orbitals, and then in each other functional from the last one's. That aims at the state which grows out of the ground state, though where the hole pulls an empty level down, electrons can drift into it. Charges are Bader's, from critic2, and count the hole's own. They're only a rough guide to a shift, since a hole makes its atom's basin swell, and the border between two atoms of one element moves easily. So a species' gain of Bader electrons overstates what the hole draws from the slab, most of all where its atom is bonded to the surface. A bond here is a distance within about 0.4 Å of the sum of two covalent radii.", "scale": "The calculation gives only differences, so each functional is made to match one measured line of each element, which no shift depends on: Br 3d5/2 at 77.36 eV in HBr gas (as given by Beach, 1985); Al 2p3/2 at 72.7 eV from the Fermi level in aluminium (as given by Preobrajenski et al., 2021), with HSE06 made to match r²SCAN on AlCl3 gas instead; O 1s at 539.9 eV in H2O gas (as given by Ozaki et al., 2016). ", "known_errors": "Our lab check was on OH, water and small molecules on oxides, half of them on TiO₂. r²SCAN missed 14 measured shifts between two lines of one element in one sample by 0.30 eV on average, or 11% of their mean size (HSE06 by 0.31 eV and PBEsol by 0.29 eV), and by 1.1 at most, and had the right sign in 14 of the 14 of 0.2 eV or more. It missed 4 distances between lines of unlike elements by 0.34 eV on average, or 0.16% (HSE06 by 0.26 eV and PBEsol by 0.53 eV), and by 0.5 at most. That met our own marks. It had no case like this one, with such a species on this sort of substrate, so these values' errors may be larger. The scale of Al is set in a metallic crystal, and carries over to other materials less well. On such scales r²SCAN's binding energies of gases were off from measurements by -0.1 to +0.1 eV for Sn, -1.2 to -0.3 eV for Ti, -1.1 to -0.3 eV for Cr, +0.3 to +0.4 eV for Fe and +0.2 to +0.9 eV for Co (at most 0.3%), and no other element was tested. A distance between such a line and another element's has that error too, and shifts between like compounds should be surer. On the molecules by which we chose the PAW files, r²SCAN's shifts differed on average from those of all-electron PySCF, whose whole core relaxes, by 0.08 eV for Br (3%; 4 molecules; 0.01 eV in the final-state part alone), 0.15 eV for Al (6%; 6 molecules; 0.09 eV in the final-state part alone) and 0.03 eV for O (2%; 8 molecules; 0.05 eV in the final-state part alone). In tests on a few insulators and semiconductors, a line moved by 0.03 eV on average and 0.16 at most with the holes twice as far apart, at the same coverage (21 holes, in PBEsol); by 0.03 eV on average and 0.10 at most with a thicker slab (9 holes, in PBEsol); by 0.01 eV on average and 0.08 at most with a finer k-mesh (15 holes, in PBEsol); by 0.03 eV on average and 0.13 at most with a cutoff of 600 eV and exact projectors (9 holes, in r²SCAN). Between our thin slabs of one compound, the distance of the substrate's own lines from each other varies by up to about 0.4 eV (0.7 in SrTiO₃). No shift of a surface species from a free molecule was checked against measurements, and such a one also has the error of the face's vacuum level. The lines are for this coverage, and include the field of the species in the other cells. In three PBEsol tests outside metals, a quarter of the coverage moved a line by 0.14 to 0.37 eV, or 14 to 27% of the species' change to the vacuum level. A line also depends on its structure: bonds 0.02 Å shorter moved one molecule's Hf 4f by 0.22 eV.", "substrate": {"about": "Its own lines are of a hole on one atom near the clean slab's middle, which is only 6 Å under its outermost atoms, moved by their initial-state shifts to the mean of that element's atoms there.", "binding_energy_eV": {"Al 2p3/2": {"r²SCAN": 79.81, "HSE06": 79.76, "PBEsol": 79.46}, "O 1s": {"r²SCAN": 536.52, "HSE06": 536.49, "PBEsol": 536.51}}, "electronic_permittivity_in_the_slab's_middle_in_r²SCAN": 3.1, "change_of_the_vacuum_level_from_the_clean_face's_in_r²SCAN_eV": -0.24}, "lines": [{"line": "Br 3d5/2", "atom": "Br1", "which_is": "Br, bonded to Al of the surface", "atoms_like_it_with_itself": 1, "bond_lengths_ang": {"surface Al": [2.47]}, "hydrogen_bonds": ["accepted from O, 2.21 Å from the H"], "height_over_the_clean_face's_outermost_heavy_atom_ang": 0.4, "binding_energy_eV": {"r²SCAN": 74.66, "HSE06": 74.67, "PBEsol": 74.66}, "shifts": [{"from": "free HBr's Br bonded to H", "eV": {"r²SCAN": -2.7, "HSE06": -2.69, "PBEsol": -2.7}, "initial-state_part_in_r²SCAN_eV": -0.8, "final-state_part_in_r²SCAN_eV": -1.9}], "in_r²SCAN": {"bader_charge_without_and_with_the_hole_e": [-0.76, 0.04], "species'_gain_of_bader_electrons_with_the_hole": 0.2, "correction_for_the_hole's_images_already_included_eV": 2.61}}, {"line": "Al 2p3/2", "atom": "Al2", "which_is": "surface Al bonded to 4 O, and to Br of the species", "atoms_like_it_with_itself": 1, "bond_lengths_ang": {"O": [1.74, 1.79, 1.9, 2.01], "species Br": [2.47]}, "height_over_the_clean_face's_outermost_heavy_atom_ang": -1.6, "binding_energy_eV": {"r²SCAN": 80.34, "HSE06": 80.33, "PBEsol": 80.02}, "shifts": [{"from": "the substrate's own line", "eV": {"r²SCAN": 0.53, "HSE06": 0.56, "PBEsol": 0.56}, "initial-state_part_in_r²SCAN_eV": 0.39, "final-state_part_in_r²SCAN_eV": 0.14}], "in_r²SCAN": {"bader_charge_without_and_with_the_hole_e": [2.48, 2.8], "correction_for_the_hole's_images_already_included_eV": 2.44}}, {"line": "O 1s", "atom": "O3", "which_is": "surface O bonded to 2 H and Al", "atoms_like_it_with_itself": 1, "bond_lengths_ang": {"H": [0.97, 0.99], "Al": [2.01]}, "hydrogen_bonds": ["donated to O, 1.83 Å from the H"], "height_over_the_clean_face's_outermost_heavy_atom_ang": -0.1, "binding_energy_eV": {"r²SCAN": 539.71, "HSE06": 539.7, "PBEsol": 539.52}, "shifts": [{"from": "the substrate's own line", "eV": {"r²SCAN": 3.19, "HSE06": 3.22, "PBEsol": 3.01}, "initial-state_part_in_r²SCAN_eV": 2.04, "final-state_part_in_r²SCAN_eV": 1.15}], "in_r²SCAN": {"bader_charge_without_and_with_the_hole_e": [-1.44, -0.92], "correction_for_the_hole's_images_already_included_eV": 2.57}}], "agreement_of_the_functionals": {"shifts_whose_sign_they_agree_on": 3, "shifts_whose_sign_they_disagree_on": 0, "their_mean_span": "0.09 eV, or 4% of the shifts' mean size"}, "clean_face's_top_atoms'_binding_energies_in_r²SCAN_eV": ["O bonded to H and Al, 0.0 Å deep: 537.04", "Al bonded to 4 O, 1.7 Å deep: 79.44", "O bonded to H and 3 Al, 2.2 Å deep: 539.09", "Al bonded to 6 O, 3.3 Å deep: 79.55", "O bonded to 3 Al, 2.4 Å deep: 536.26"], "structure": {"about": "In Å, with z along the outward normal. The atoms with lines are numbered, and the rest of the species and the slab's nearest atoms follow.", "cell_ang": [[12.576, 0.0, 0.0], [-6.288, 10.891, 0.0], [0.0, 0.0, 23.0]], "atoms": ["Br1 0.00 0.00 0.00", "Al2 -0.54 -1.37 -1.98", "O3 -0.63 -2.79 -0.55", "H -0.26 -2.44 0.27", "H -0.34 -3.73 -0.64", "O 0.87 -1.98 -2.81", "O -0.95 0.13 -2.87", "O -1.97 -2.42 -2.69", "H 1.12 0.52 -1.83", "H -2.54 -2.58 -1.93", "O 0.28 -5.45 -0.50", "O -0.06 -4.44 -2.89", "H -1.11 2.83 0.15", "O 1.65 0.67 -2.66", "Al 2.01 -0.92 -3.67", "Al -2.48 0.60 -3.67", "H 2.01 -4.15 -1.86", "Al 1.01 -3.43 -4.02", "Al 0.12 1.20 -3.98", "O 0.60 -0.36 -4.94", "Al -1.61 -4.02 -3.70", "O -0.56 -2.99 -4.92", "O -3.66 -0.43 -2.82", "H 0.58 -5.94 0.26", "O -2.29 -0.78 -4.97"]}, "run_times": ["the ground state of a slab in VASP, in PBEsol and then r²SCAN and then HSE06, with its answer to a field (184 atoms): 1,948 s on 16 vCPUs (AMD EPYC).", "a core hole of a slab in VASP, in PBEsol and then r²SCAN and then HSE06, 3 runs (184 atoms): 1,304 to 2,327 s each on 16 vCPUs (AMD EPYC)."]}